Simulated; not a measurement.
{"formula": "Ag2Au2Zn5", "space_group": "C2/m", "property": "plasma frequency and Fermi velocity", "method": {"name": "r²SCAN", "program": "The DFT code and BoltzTraP2 26.3.1", "known_error": "In our tests on 28 metals, its plasma frequencies missed the measured ones by 13% in the median and were mostly too high, most of all in the magnets Fe and FeSn, at 1.7 and 2.6 times the measured."}, "notes": ["BoltzTraP2 interpolated the bands from 12602 irreducible k-points. The sums over the Fermi surface are at 300 K, without spin–orbit coupling. The plasma frequency is Drude's, unscreened. All electrons are taken to have one mean free path λ, which isn't calculated. Correlations that make electrons heavier are left out."], "structure": {"cell": {"a": 22.697, "b": 4.379, "c": 2.879, "beta": 93.83}, "sites": [["Ag", "4i", 0.1086, 0, 0.6646], ["Au", "4i", 0.3324, 0, 0.7996], ["Zn", "2a", 0, 0, 0], ["Zn", "4i", 0.2312, 0, 0.2417], ["Zn", "4i", 0.4469, 0, 0.7721]], "relaxed_in": "r²SCAN", "starting_structure": "a calculated one from the Alexandria database"}, "values": {"plasma_frequency_eV": 7.01, "rms_fermi_velocity_1e5_m_per_s": 10.9, "resistivity_times_mean_free_path_1e-16_ohm_m2": 11.7, "lowest_plasma_frequency_eV": 6.49, "highest_plasma_frequency_eV": 7.71, "resistivity_times_mean_free_path_along_best_axis_1e-16_ohm_m2": 10.2, "resistivity_times_mean_free_path_along_worst_axis_1e-16_ohm_m2": 13.1}, "ground_state": {"method": "r²SCAN", "program": "dft", "energy_above_hull_meV_per_atom": 68, "magnetic_order": "none"}, "notes_on_the_results": {"notes": ["The plasma frequency is 7.71 eV along b, 6.78 at 9° from a and 6.49 at 9° from the normal to the ab plane, with a root mean square of 7.01. On their own k-mesh, these sums have 0.25 states per eV and atom at the Fermi level.", "The resistivity times λ is 10.2 × 10⁻¹⁶ Ω m² along b, 12.3 at 12° from c and 13.1 at 12° from the normal to the bc plane, with a harmonic mean of 11.7.", "The remaining notes are on the crystal's structure and ground state.", "The crystal's relaxation began in space group P-1 with 9 atoms in the primitive cell, and ended within 0.03 Å of the higher symmetry of space group C2/m."]}, "run_times": {"this_property": ["r²SCAN single point with band energies, 24 runs (9 atoms, 330 k-points): from 12 s (bands at 761 k-points) to 40 s (bands at 1,200 k-points) on 16 vCPUs, summing to 9.8 min.", "BoltzTraP2, band interpolation and Boltzmann transport, 3 runs (9 atoms, 5 bands): from 11 s (290 irreducible k-points) to 21 s (2,143 irreducible k-points) on 4 vCPUs (AMD EPYC), summing to 44 s.", "BoltzTraP2, band interpolation and Boltzmann transport, 2 runs (9 atoms, 5 bands): 86 s (6,004 irreducible k-points) and 6.3 min (12,602 irreducible k-points) on 32 vCPUs.", "Together these used 6.8 vCPU-hours."]}}